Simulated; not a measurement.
{"material": "amorphous SiO₂/largely crystalline HfO₂ with an oxide layer of 75% In and 25% Ho", "family": "dipole layers between amorphous silica and largely crystalline hafnia", "design": {"dopant": "Ho", "codopant": "In", "share": 75}, "added_cations_1e14_per_cm2": {"Ho": 1.81, "In": 5.44}, "method": "Learned potentials made this structure. NEP89 quenched the two films, and PET-MAD relaxed them, and then, with every mass set to 25 u, melted the middle of the stack at 5000 K, held it at 3200 K for 4.5 ps, cooled it to 1400 K in 9 ps and then to 100 K, and relaxed it. r²SCAN in our DFT code at 500 eV (PAW, Γ point, dipole correction) then relaxed it for up to 12 steps, towards 0.12 eV/Å. Atoms tagged 0 stayed where the potentials put them, and those tagged 2 moved as one body. The undoped stacks' and crystalline oxides' values were calculated beforehand in our DFT code, with the same PAW files. A threshold shift is the vacuum step of a blank, which is the same stack with a layer of HfO₂, less this stack's. The learned potential is poor for open 4f shells, so it melted Y in place of Ho, and only the DFT relaxation tells the two apart. There Ho is trivalent, with its 4f electrons held in the core, so their levels are left out of the gap.", "check_against_measurements": "This method missed its check: for six elements, differences between mean shifts were 0.32 V off, where 0.25 was allowed and predicting no change gives 0.44. That supports a large change's direction, and not its size. The other quantities are unchecked. No measured shift was compared for Ho. No measured shift was compared for In.", "limits": "There is no silicon channel, gate metal or fixed charge, and the layer was put at the interface by hand. The potentials have no explicit long-range electrostatics. PET-MAD's energies favour large dipoles more than r²SCAN's do, so it probably exaggerates differences between layers. The slab's free faces can set its gap. The melt's height is fixed by an assumed volume for each oxide, which the added thickness mostly repeats.", "note": "This is one small glass. Its step scatters from glass to glass by 0.6 to 1.2 V, depending on the layer, so only the mean of many is a prediction. A state's shares are as our DFT code divides it among the atoms, and another division would give other shares.", "caution": "Some of these results are doubtful; see the notes after them.", "zero_of_the_shifts": "The blank only adds HfO₂ to HfO₂, which should shift nothing, yet its vacuum step lies 0.26 ± 0.05 V from that of the stack with no layer, for an unknown cause. So the zero of these shifts is unsure by about that much, and those from the blank were mostly more negative than the measured ones. This layer's mean shift is negative from the blank and positive from the stack with no layer, so the calculation doesn't show which way it moves a threshold.", "threshold_shift_of_all_cells_V": {"mean": -0.193, "standard_error": 0.067, "cells": 126, "mean_from_the_stack_with_no_layer": 0.059}, "r2SCAN": {"vacuum_step_hafnia_less_silica_eV": -0.996, "slab_gap_eV": 3.224, "highest_filled_state_shares": {"O": 0.95, "Si": 0.0, "Hf": 0.04, "Ho": 0.0, "In": 0.01}, "lowest_empty_state_shares": {"O": 0.53, "Si": 0.03, "Hf": 0.03, "Ho": 0.01, "In": 0.39}, "threshold_shift_V": -0.63, "largest_force_left_eV_per_angstrom": 0.117, "dopants": {"Ho": {"effective_coordination_number": 5.39, "oxygen_bond_angstrom": 2.293, "share_of_its_oxygens_on_Si": 0.55, "share_of_its_oxygens_on_Hf": 0.73}, "In": {"effective_coordination_number": 5.18, "oxygen_bond_angstrom": 2.147, "share_of_its_oxygens_on_Si": 0.3, "share_of_its_oxygens_on_Hf": 0.81}}, "Si_O_Si_bridges": 41, "oxygens_on_one_Si": 14, "O_O_bonds": 0}, "structure_from_the_learned_potentials": {"cell_angstrom": [10.5, 10.5, 29.0], "elements": "O Si O O O O O O O O O O O Si Si Si O O Si Si O O O O Si Si O Si Si O Si O Si O O O O Si O Si Si O O O Si O O O O O Si O O O O O O O Si O Si O Si O O Si Si Si Si O O O O Hf O O O Hf O O O Hf O O Hf O O Hf Hf O O Hf O O O O Hf O O O O Hf Hf O Hf O Hf Hf O Hf O O O Hf O O Hf O O Hf O O O Hf Hf O Hf O O O O Hf Hf O O Hf O O O O O Hf O O O O Ho In In In In O O O O O O O O Ho In O O In", "tags": "10011000111011110011001000001110011011000111110101101001111000011100110012112122211122112221111112212122222121121222112122112111221221122111222111111111111111111111", "positions_angstrom": [[10.384, 2.349, 12.283], [8.002, 7.991, 5.995], [7.133, 3.147, 7.366], [8.048, 6.478, 9.405], [1.275, 6.419, 10.606], [8.863, 3.274, 5.458], [6.727, 7.056, 5.608], [1.797, 2.548, 8.445], [7.722, 4.939, 14.146], [5.671, 5.983, 12.604], [1.49, 6.911, 13.224], [3.029, 1.208, 6.531], [7.536, 8.863, 12.011], [6.275, 5.724, 14.112], [9.775, 3.654, 11.553], [1.772, 7.452, 14.729], [7.755, 9.486, 5.333], [6.931, 1.698, 5.109], [5.126, 5.041, 11.404], [0.484, 3.144, 15.157], [6.109, 5.636, 7.741], [7.339, 0.576, 7.469], [10.344, 3.608, 10.035], [2.779, 5.827, 8.347], [5.842, 5.8, 6.154], [6.678, 1.872, 8.236], [9.803, 2.257, 7.914], [6.895, 0.259, 5.911], [4.506, 8.858, 9.434], [9.711, 10.273, 12.011], [0.487, 6.471, 12.028], [10.271, 7.116, 8.126], [10.006, 3.238, 6.595], [3.627, 1.119, 15.812], [5.448, 3.457, 11.724], [5.298, 10.439, 5.913], [6.052, 5.255, 10.144], [6.83, 2.629, 11.318], [10.113, 4.796, 7.041], [2.876, 5.554, 6.747], [8.895, 7.682, 8.784], [6.962, 2.114, 9.788], [8.143, 3.534, 11.644], [4.898, 9.763, 10.724], [9.069, 8.889, 11.501], [2.84, 6.415, 15.436], [8.03, 8.326, 7.58], [3.623, 5.435, 10.929], [1.516, 6.285, 6.162], [6.613, 7.083, 14.935], [0.4, 0.87, 11.811], [4.183, 9.732, 8.078], [6.809, 1.304, 12.238], [0.881, 2.665, 5.946], [4.234, 6.1, 6.023], [9.175, 8.819, 9.882], [0.415, 10.307, 16.055], [3.248, 7.912, 9.829], [2.733, 6.376, 9.893], [3.01, 3.944, 6.553], [10.464, 6.344, 6.702], [6.355, 4.455, 5.339], [4.367, 0.51, 7.116], [10.29, 5.016, 12.258], [0.546, 1.06, 10.169], [6.466, 6.372, 9.104], [2.219, 2.569, 6.865], [7.271, 3.165, 5.753], [0.362, 2.328, 9.17], [5.738, 7.809, 9.194], [9.401, 7.14, 5.696], [5.075, 1.674, 8.019], [9.086, 2.083, 18.354], [9.108, 10.048, 23.463], [5.891, 9.432, 17.033], [0.274, 1.798, 20.281], [5.608, 8.584, 22.07], [9.035, 0.551, 19.725], [2.108, 0.807, 21.883], [2.109, 3.333, 22.071], [7.359, 0.841, 23.839], [7.096, 3.268, 18.478], [0.402, 7.316, 15.68], [7.587, 1.05, 15.828], [7.357, 7.466, 22.359], [3.857, 6.092, 23.831], [0.452, 2.637, 16.722], [5.56, 0.523, 15.801], [2.109, 10.05, 23.464], [3.859, 8.9, 23.891], [9.106, 0.802, 21.88], [5.452, 0.614, 19.785], [7.79, 3.944, 16.714], [5.635, 2.266, 14.62], [8.844, 9.991, 17.822], [5.262, 4.239, 18.78], [7.284, 8.484, 18.304], [3.859, 0.842, 23.834], [2.109, 8.582, 22.072], [3.113, 3.99, 16.617], [5.609, 6.058, 21.878], [0.454, 3.266, 18.807], [3.858, 2.217, 22.364], [9.108, 3.328, 22.075], [5.608, 4.801, 23.46], [7.355, 3.652, 23.89], [3.857, 7.468, 22.361], [6.022, 10.015, 12.334], [7.357, 8.9, 23.886], [1.665, 5.483, 16.833], [1.865, 7.226, 17.87], [0.36, 3.649, 23.89], [5.482, 1.755, 17.984], [5.609, 10.051, 23.463], [9.11, 8.579, 22.072], [0.356, 6.09, 23.84], [9.299, 6.02, 19.674], [3.822, 10.028, 19.531], [9.112, 6.051, 21.879], [2.091, 0.456, 19.84], [2.103, 6.056, 21.881], [3.859, 3.651, 23.889], [9.599, 2.348, 14.75], [9.457, 1.082, 16.536], [0.358, 7.462, 22.365], [2.072, 1.87, 18.469], [3.741, 3.041, 18.299], [10.285, 5.133, 17.782], [0.359, 8.899, 23.891], [7.358, 6.093, 23.831], [7.163, 9.965, 19.721], [2.108, 4.8, 23.463], [7.357, 2.214, 22.365], [0.274, 7.315, 20.241], [2.227, 4.523, 18.774], [0.359, 2.214, 22.364], [5.608, 3.334, 22.069], [7.485, 7.348, 20.118], [3.971, 7.099, 20.251], [5.397, 9.82, 14.208], [5.611, 0.808, 21.882], [9.108, 4.799, 23.463], [0.356, 0.839, 23.835], [0.454, 9.949, 19.258], [1.662, 0.392, 12.662], [7.297, 1.959, 20.156], [4.835, 7.599, 16.039], [3.858, 3.255, 14.862], [2.116, 6.411, 19.796], [5.724, 6.057, 19.718], [0.236, 8.642, 17.52], [3.949, 2.074, 20.234], [2.616, 8.819, 14.876], [5.086, 4.986, 14.914], [0.367, 4.755, 15.236], [7.672, 4.792, 19.515], [1.835, 2.65, 14.403], [9.811, 7.573, 12.071], [10.48, 4.512, 20.216], [8.938, 5.806, 16.022], [2.027, 0.324, 14.698], [8.924, 7.329, 17.794], [5.939, 7.008, 17.83], [7.537, 2.975, 14.799]]}, "structure_after_r2SCAN": {"cell_angstrom": [10.5, 10.5, 29.0], "elements": "O Si O O O O O O O O O O O Si Si Si O O Si Si O O O O Si Si O Si Si O Si O Si O O O O Si O Si Si O O O Si O O O O O Si O O O O O O O Si O Si O Si O O Si Si Si Si O O O O Hf O O O Hf O O O Hf O O Hf O O Hf Hf O O Hf O O O O Hf O O O O Hf Hf O Hf O Hf Hf O Hf O O O Hf O O Hf O O Hf O O O Hf Hf O Hf O O O O Hf Hf O O Hf O O O O O Hf O O O O Ho In In In In O O O O O O O O Ho In O O In", "tags": "10011000111011110011001000001110011011000111110101101001111000011100110012112122211122112221111112212122222121121222112122112111221221122111222111111111111111111111", "positions_angstrom": [[10.274, 2.343, 12.276], [8.002, 7.991, 5.995], [7.133, 3.147, 7.366], [8.029, 6.485, 9.398], [1.189, 6.463, 10.577], [8.863, 3.274, 5.458], [6.727, 7.056, 5.608], [1.797, 2.548, 8.445], [7.22, 4.359, 14.06], [5.379, 5.813, 12.677], [1.286, 6.767, 13.232], [3.029, 1.208, 6.531], [7.378, 8.868, 11.965], [5.881, 5.281, 14.134], [9.694, 3.637, 11.492], [1.339, 7.101, 14.815], [7.755, 9.486, 5.333], [6.931, 1.698, 5.109], [4.977, 4.986, 11.35], [-0.11, 2.655, 15.104], [6.109, 5.636, 7.741], [7.339, 0.576, 7.469], [10.367, 3.595, 10.019], [2.779, 5.827, 8.347], [5.842, 5.8, 6.154], [6.678, 1.872, 8.236], [9.803, 2.257, 7.914], [6.895, 0.259, 5.911], [4.479, 8.855, 9.424], [9.472, 10.334, 11.958], [0.337, 6.466, 11.966], [10.271, 7.116, 8.126], [10.006, 3.238, 6.595], [3.104, 0.739, 15.984], [5.355, 3.4, 11.544], [5.298, 10.439, 5.913], [5.966, 5.406, 10.202], [6.773, 2.605, 11.283], [10.113, 4.796, 7.041], [2.876, 5.554, 6.747], [8.895, 7.682, 8.784], [6.948, 1.959, 9.808], [8.071, 3.535, 11.49], [4.831, 9.8, 10.699], [8.92, 8.908, 11.468], [2.302, 5.957, 15.486], [8.03, 8.326, 7.58], [3.474, 5.337, 10.871], [1.516, 6.285, 6.162], [6.329, 6.468, 15.154], [0.25, 0.833, 11.811], [4.183, 9.732, 8.078], [6.718, 1.382, 12.374], [0.881, 2.665, 5.946], [4.234, 6.1, 6.023], [9.113, 8.85, 9.858], [-0.151, 9.835, 15.999], [3.249, 7.882, 9.844], [2.655, 6.371, 9.882], [3.01, 3.944, 6.553], [10.464, 6.344, 6.702], [6.355, 4.455, 5.339], [4.367, 0.51, 7.116], [10.12, 5.029, 12.17], [0.498, 1.044, 10.18], [6.443, 6.416, 9.095], [2.219, 2.569, 6.865], [7.271, 3.165, 5.753], [0.364, 2.307, 9.167], [5.742, 7.865, 9.146], [9.401, 7.14, 5.696], [5.075, 1.674, 8.019], [8.434, 1.533, 18.285], [8.425, 9.463, 23.41], [5.323, 8.824, 16.845], [-0.398, 1.241, 20.227], [4.924, 8.0, 22.017], [8.382, 0.009, 19.661], [1.425, 0.223, 21.83], [1.426, 2.748, 22.019], [6.675, 0.257, 23.786], [6.466, 2.693, 18.387], [-0.102, 6.884, 15.612], [6.998, 0.522, 15.705], [6.674, 6.881, 22.307], [3.173, 5.508, 23.778], [-0.211, 2.158, 16.672], [4.994, 0.012, 15.767], [1.425, 9.465, 23.412], [3.176, 8.315, 23.838], [8.423, 0.217, 21.827], [4.805, 0.061, 19.749], [7.158, 3.355, 16.602], [5.013, 1.804, 14.546], [8.226, 9.465, 17.743], [4.598, 3.608, 18.705], [6.647, 7.92, 18.238], [3.175, 0.257, 23.782], [1.425, 7.998, 22.019], [2.562, 3.56, 16.56], [4.926, 5.474, 21.825], [-0.196, 2.728, 18.77], [3.175, 1.632, 22.311], [8.425, 2.743, 22.022], [4.925, 4.217, 23.407], [6.672, 3.067, 23.837], [3.173, 6.884, 22.308], [5.873, 10.025, 12.335], [6.674, 8.315, 23.834], [1.033, 4.973, 16.79], [1.167, 6.666, 17.87], [-0.324, 3.064, 23.837], [4.928, 1.154, 17.92], [4.926, 9.466, 23.41], [8.426, 7.994, 22.019], [-0.328, 5.505, 23.787], [8.631, 5.471, 19.623], [3.182, 9.479, 19.439], [8.428, 5.467, 21.826], [1.46, -0.094, 19.783], [1.419, 5.472, 21.828], [3.175, 3.067, 23.836], [9.073, 1.79, 14.626], [8.858, 0.568, 16.46], [-0.326, 6.878, 22.312], [1.4, 1.307, 18.4], [3.104, 2.386, 18.122], [9.628, 4.602, 17.746], [-0.325, 8.314, 23.838], [6.674, 5.508, 23.778], [6.504, 9.408, 19.624], [1.424, 4.216, 23.41], [6.674, 1.63, 22.312], [-0.405, 6.758, 20.196], [1.576, 3.918, 18.688], [-0.325, 1.629, 22.311], [4.925, 2.749, 22.016], [6.821, 6.778, 20.056], [3.28, 6.496, 20.204], [5.015, 9.525, 14.01], [4.927, 0.223, 21.83], [8.425, 4.215, 23.41], [-0.327, 0.255, 23.782], [-0.179, 9.41, 19.193], [1.422, 0.203, 12.699], [6.648, 1.401, 20.103], [4.332, 6.942, 16.014], [3.328, 2.894, 14.805], [1.424, 5.788, 19.759], [5.033, 5.444, 19.672], [-0.393, 8.12, 17.46], [3.27, 1.492, 20.15], [2.21, 8.438, 15.099], [4.553, 4.656, 14.822], [-0.261, 4.264, 15.188], [7.006, 4.244, 19.402], [1.317, 2.193, 14.492], [9.702, 7.611, 12.025], [9.837, 3.974, 20.178], [8.278, 5.221, 16.028], [1.552, -0.077, 14.785], [8.281, 6.793, 17.724], [5.247, 6.461, 17.843], [6.994, 2.374, 14.58]]}, "notes_on_the_results": {"known_limit": "Where our DFT code holds a lanthanide's 4f shell in the core, it uses pslibrary's PAW files with an added f projector. That projector was set by agreement with VASP, so a repeat in VASP isn't wholly independent. "}, "run_times": ["melt and quench of 2 cells with the learned potential PET-MAD, 64 runs (164 atoms): 1,989 to 6,169 s each on 4 vCPUs (AMD EPYC, Intel Xeon).", "r²SCAN relaxation in our DFT code, 128 runs (164 atoms): 141 to 1,187 s each on 16 vCPUs (AMD EPYC, Intel Xeon).", "HSE06 single point in our DFT code, 4 runs (164 atoms): 423 to 1,317 s each on 16 vCPUs (AMD EPYC, Intel Xeon)."]}